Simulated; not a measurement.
{"formula": "Ca6As2PN", "space_group": "P2_1/c", "property": "electric field gradients and quadrupole couplings", "method": {"name": "r²SCAN+rVV10", "program": "dft", "known_error": "In our tests on 74 crystals, 83 quadrupole couplings of various elements lay typically 10% from the measured ones, and within 25% four times in five, though small ones can be far off."}, "notes": ["The gradients are for atoms at rest. Vzz is the tensor's principal value of largest size. A coupling is the size of eQVzz/h, for the isotope's tabulated quadrupole moment Q (Stone, IAEA, INDC(NDS)-0833, 2021). A site's number counts its element's sites in the structure's order.", "The remaining notes are on the crystal's structure and ground state.", "The gap in r²SCAN+rVV10 is typically 20 to 30% too narrow, by our tests."], "caution": "Some of these results are doubtful; see the notes after them.", "values": {"sites": {"Ca1": {"Vzz_1e21_V_per_m2": -5.67, "asymmetry": 0.75, "isotope": "43Ca", "quadrupole_coupling_size_MHz": 5.6, "highest_NQR_line_MHz": 1.13}, "Ca2": {"Vzz_1e21_V_per_m2": -5.91, "asymmetry": 0.27, "isotope": "43Ca", "quadrupole_coupling_size_MHz": 5.83, "highest_NQR_line_MHz": 1.24}, "Ca3": {"Vzz_1e21_V_per_m2": -5.69, "asymmetry": 0.24, "isotope": "43Ca", "quadrupole_coupling_size_MHz": 5.61, "highest_NQR_line_MHz": 1.2}, "As": {"Vzz_1e21_V_per_m2": -3.44, "asymmetry": 0.27, "Vzz_axis": "at 64° to its shortest bond (to Ca)", "isotope": "75As", "quadrupole_coupling_size_MHz": 25.9, "highest_NQR_line_MHz": 13.1}, "P": {"Vzz_1e21_V_per_m2": 1.98, "asymmetry": 0.86}, "N": {"Vzz_1e21_V_per_m2": 1.01, "asymmetry": 0.96, "isotope": "14N", "quadrupole_coupling_size_MHz": 0.5, "highest_NQR_line_MHz": 0.495}}}, "structure": {"cell": {"a": 6.899, "b": 7.251, "c": 12.028, "beta": 124.96}, "sites": [["Ca", "4e", 0.1599, 0.045, 0.2666], ["Ca", "4e", 0.2633, 0.6812, 0.0524], ["Ca", "4e", 0.3799, 0.2117, 0.0576], ["As", "4e", 0.2664, 0.0647, 0.7491], ["P", "2a", 0, 0, 0], ["N", "2d", 0.5, 0, 0.5]], "relaxed_in": "r²SCAN+rVV10", "starting_structure": "a calculated one from the Alexandria database"}, "ground_state": {"method": "r²SCAN+rVV10", "program": "dft", "energy_above_hull_meV_per_atom": 58, "magnetic_order": "none"}, "notes_on_the_results": {"notes": ["By Löwdin's projections, As's p orbital along the axis of Vzz holds 1.44 electrons, and the two across it 1.42 each on average. These counts move charge from anions to cations, so they compare only between sites with like neighbours, and to about 0.03 electron. In our tests an imbalance of under 0.2 electron followed the gradient poorly.", "Where the asymmetry is near 1, Vzz's sign and axis say little."]}, "run_times": {"this_property": ["r²SCAN+rVV10 single point with electric field gradients (20 atoms, 90 k-points): 16 s on 16 vCPUs (AMD EPYC).", "r²SCAN+rVV10 single point (20 atoms, 90 k-points): 23 s on 16 vCPUs (AMD EPYC).", "Together these used 10 vCPU-minutes."]}}